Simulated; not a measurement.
{"formula": "ZnFe2O4", "space_group": "Fd-3m", "property": "the electronic and static permittivities, Born charges and optical vibrations at Γ", "method": {"name": "the dielectric response, starting from the crystal as relaxed in r²SCAN", "program": "our DFT code", "run_in": "PBEsol+U", "as_run": ["Perturbation theory here doesn't take r²SCAN with spin, so the crystal was relaxed again in PBEsol+U, with a U of 3.5 eV on Fe. Its cell is then 0.4% larger, and its gap on the k-mesh is 1.60 eV."], "in_general": "Perturbation theory gives the electronic permittivity and Born charges, without dispersion corrections. Where it can't take the ground state's functional, the crystal is relaxed in another. Harmonic vibrations give the ions' part. Against measurements, r²SCAN's electronic permittivity was typically 5% off (HSE06's 2%), at worst 31% high or 66% low, and the top frequency 3%. Across 120 crystals, r²SCAN's static permittivity was typically 4% off below 20, and 21% above. Our DFT code gives the electrons' response and force constants. A repeat uses VASP. Our own scripts take slopes where VASP gives only forces or Berry phases, impose symmetry and sum rules, find the modes, and apply Gonze and Lee's formulas.", "caveats": ["In our tests on other crystals, without a U, PBEsol's electronic permittivity was typically 10% above measurement, and more at narrow gaps."]}, "notes": ["Our DFT code calculated the response to a field and the vibrations at Γ by perturbation theory in PBEsol+U, for the relaxed crystal, in its magnetic order and averaged over that order's domains."], "values": {"electronic_permittivity": 6.46, "static_permittivity": 18.7, "refractive_index": 2.542, "birefringence": 0, "lowest_optical_vibration_at_Γ_in_cm⁻¹": 111, "highest_vibration_at_Γ_without_the_longitudinal_shift_in_cm⁻¹": 633, "highest_vibration_at_Γ_with_the_longitudinal_shift_in_cm⁻¹": 633}, "structure": {"origin_choice": 2, "cell": {"a": 8.423}, "sites": [["Zn", "8a", 0.125, 0.125, 0.125], ["Fe", "16d", 0.5, 0.5, 0.5], ["O", "32e", 0.2603, 0.2603, 0.2603]], "relaxed_in": "r²SCAN", "starting_structure": "a measured one from the Crystallography Open Database"}, "notes_on_the_results": {"notes": ["Perturbation theory here doesn't take r²SCAN with spin, so the crystal was relaxed again in PBEsol+U, with a U of 3.5 eV on Fe. Its cell is then 0.4% larger, and its gap on the k-mesh is 1.60 eV. In our tests on other crystals, without a U, PBEsol's electronic permittivity was typically 10% above measurement, and more at narrow gaps.", "Electronic permittivity ε∞, with the ions held: 6.46. Well below the gap and above the vibrations, the mean gives a refractive index of 2.542.", "Born charges in e, as means over directions: Zn +2.45, Fe +3.60 (principal values +2.95, +2.95 and +4.91), O −2.41.", "Static permittivity, with the ions free and the cell held: 18.7. Of the 12.2 that the ions add to the mean, 6.05 comes from the vibration at 337 cm⁻¹ (kinetic energy 53% O and 44% Fe) and 5.59 from that at 307 cm⁻¹ (55% Fe, 25% O and 19% Zn). The lowest vibration that adds 0.1 or more is at 156 cm⁻¹ (50% Zn, 39% Fe and 11% O), and adds 0.11. The polar vibrations' mean frequency, weighted by what each adds and taken over inverse squares, is 321 cm⁻¹.", "Optical vibrations at Γ, without the longitudinal shift, in cm⁻¹: 111 (×3), 156* (×3), 170 (×3), 200 (×2), 307* (×3), 310 (×3), 337* (×3), 341 (×2), 350 (×3), 389, 425 (×3), 462 (×2), 502* (×3), 547 (×3), 615, 633. Those marked * are infrared-active. The lowest one's kinetic energy is 93% Fe, and the highest one's 100% O. With the field that a long polar wave brings, the polar vibrations reach 586 cm⁻¹ at most, so the highest frequency is still the 633 of one that isn't polar."]}, "run_times": {"this_calculation": ["Our DFT code, PBEsol+U single point, 2 runs (28 atoms, spin-polarised): 41 s (36 k-points) and 73 s (150 k-points) on 4 vCPUs (AMD EPYC).", "Our DFT code, PBEsol+U relaxation (28 atoms, 36 k-points, spin-polarised, 4 steps): 58 s on 16 vCPUs (Intel Xeon).", "Our DFT code, PBEsol+U single point with band energies, 2 runs (28 atoms, 150 k-points, spin-polarised): 29 s (bands at 14 k-points) and 80 s (bands at 65 k-points) on 16 vCPUs.", "Our DFT code, PBEsol+U DFPT Γ-point phonons, permittivity and Born charges with their ground state (28 atoms, 64 k-points, 64-point k-mesh for the field's response in a reduced basis, spin-polarised): 25 min on 16 vCPUs (AMD EPYC).", "Together these used 7.6 vCPU-hours."]}}